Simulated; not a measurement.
{"formula": "TlNpS2Cl", "space_group": "P2_1/m", "property": "refractive index and optical absorption", "method": {"name": "r²SCAN+rVV10 by independent particles, moved to HSE06's gap, without excitons, local fields, phonons or spin–orbit coupling", "program": "dft", "known_error": "We have no test on magnets, and in our tests on 54 other crystals with direct gaps over 1.2 eV, it missed the refractive index measured below the gap by 3% on average."}, "notes": ["Spin–orbit coupling, which is left out, splits a partly filled f shell, and may change the gap and this spectrum markedly.", "The onsets share the error of HSE06's gap. We have no test on such magnets, and in our tests on four magnetic dioxides of actinides HSE06 missed the measured gap by 0.3 eV on average.", "The remaining notes are on the crystal's structure and ground state.", "A partly filled 5f shell has several states in r²SCAN, and a calculation can end in one that is up to 0.1 eV per atom above the lowest, with another gap and another ranking of the magnetic orders.", "The ground state's moments on neptunium are the spins alone, without the orbital moments that spin–orbit coupling brings. The real moments on neptunium, and their order, may be quite different, or they may vanish.", "r²SCAN puts the filled 5f levels of neptunium too high and the empty ones too low, so the real gap may be much wider than r²SCAN's.", "With spin–orbit coupling a gap in r²SCAN+rVV10 is usually too narrow, so it needn't be nearer the real one than the gap without.", "r²SCAN+rVV10 can choose the wrong magnetic order, or give one to a crystal that really has none."], "caution": "Some of these results are doubtful; see the notes after them.", "values": {"refractive_index_at_long_wavelengths": 2.37, "electronic_permittivity": 5.63, "refractive_index_at_589_nm": 2.61, "refractive_index_at_589_nm_by_polarisation": {"at 5° from c": 2.46, "nearly perpendicular to the bc plane": 2.57, "along b": 2.79}, "birefringence_at_long_wavelengths": 0.227, "birefringence_at_589_nm": 0.323, "abbe_number": null, "onset_of_direct_absorption_at_1_per_μm_eV": 2.2, "onset_above_band_gap_eV": 0.03, "onset_of_direct_absorption_at_10_per_μm_eV": 2.79, "direct_absorption_at_589_nm_per_μm": 0, "efficiency_of_an_ideal_solar_cell_0.5_μm_thick_by_direct_absorption_percent": 17.2}, "structure": {"cell": {"a": 8.414, "b": 4.007, "c": 8.85, "beta": 104.75}, "sites": [["Tl", "2e", 0.1843, 0.25, 0.2483], ["Np", "2e", 0.6817, 0.25, 0.1593], ["S", "2e", 0.1239, 0.25, 0.8769], ["S", "2e", 0.5409, 0.25, 0.8427], ["Cl", "2e", 0.7857, 0.25, 0.4608]], "relaxed_in": "r²SCAN+rVV10", "starting_structure": "a calculated one from the Alexandria database"}, "ground_state": {"method": "r²SCAN+rVV10", "program": "dft", "energy_above_hull_meV_per_atom": 62, "magnetic_order": "antiferromagnetic"}, "notes_on_the_results": {"notes": ["Every transition is moved up by 1.16 eV, which makes the least direct gap 2.19 eV, as in HSE06. The band gap in HSE06 is 2.17 eV, and without phonons nothing is absorbed between the two.", "The transition across r²SCAN+rVV10's least direct gap is forbidden or nearly so: its Kane energy 2|p|²/m is under 0.01 eV. The first transition at that point whose mean Kane energy is 1 eV or more lies 2.36 eV higher.", "The polarisations' onsets lie close together: their spread, from where one reaches 1 per μm to where all do, is 0.02 eV.", "Up to 9 eV, the mean ε₂, smoothed by 0.1 eV, has peaks of 1.6 at 2.8 eV and 7.8 at 6.7 eV.", "The mean index rises by 0.3262 from 656 to 486 nm, for an Abbe number of 4.9, which doesn't count, since the crystal absorbs at or near those wavelengths.", "Sunlight (AM1.5G) offers 11.2 mA/cm² above the band gap of 2.17 eV, of which a film 500 nm thick on a mirror, with no reflection at its front, absorbs 10.0. With only the radiative loss of a perfect absorber with that gap, a film's efficiency would be 17.2%. That is as uncertain as the absorption near the edge.", "The shift exceeds the gap that it corrects, so the strength of the absorption near the edge is uncertain. Where that absorption is strong, the index is uncertain too, even at long wavelengths. In a magnet one shift for all transitions is crude, and those within an ion's own shell, which colour many such crystals, are missing. With Tl and Np, spin–orbit coupling could lower the edge by anything from almost nothing to about 1.2 eV, and no value from this spectrum is corrected for that. If p, d or f levels of Tl and Np form a band edge, spin–orbit coupling mixes them, which can brighten a weak or forbidden transition, though not one that parity forbids. r²SCAN+rVV10 misplaces the f levels of Np, so the transitions from or to them are unreliable."]}, "run_times": {"this_property": ["HSE06 single point with band energies (20 atoms, 15 k-points, bands at 10 k-points, spin-polarised): 9.8 min on 16 vCPUs (AMD EPYC).", "HSE06 single point with band energies (20 atoms, 15 k-points, bands at 10 k-points, spin-polarised): 6.0 min on 32 vCPUs (AMD EPYC).", "PBEsol+U single point, 2 runs (20 atoms, 6 k-points, spin-polarised): 32 to 92 s each on 4 vCPUs (AMD EPYC).", "PBEsol+U search for the lowest filling of the orbitals (20 atoms, 6 k-points, spin-polarised, light settings): 79 s on 4 vCPUs (AMD EPYC).", "r²SCAN+rVV10 single point with independent-particle optics (20 atoms, 80 k-points, 150 empty bands, k·p interpolation between the k-points, spin-polarised): 18 min on 32 vCPUs (Intel Xeon).", "r²SCAN+rVV10 single point with independent-particle optics (20 atoms, 80 k-points, 1 k-point for the optics, 80 empty bands, spin-polarised): 5.5 min on 16 vCPUs (Intel Xeon).", "Together these used 17 vCPU-hours."]}}